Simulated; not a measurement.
{"formula": "CuAlO2", "space_group": "R-3m", "property": "point defect", "of": {"defect": "Mg on Al's site"}, "method": {"name": "r²SCAN supercell at one k-point, searched from several starting structures in PBEsol, corrected for its size, and set against HSE06's band edges", "program": "VASP 6.6.1, with our DFT code for the band edges and the permittivity, and pydefect 0.10.1 for the correction", "known_error": "Twenty-four acceptors' levels were 0.26 eV from measured ones on average, and mostly too deep; formation energies were 0.5 eV off for Schottky and Frenkel pairs, nearly all in halides, and a like calculation of neutral oxygen vacancies was 0.8 eV off."}, "notes": ["Charges from +1 to −1 were calculated, in a supercell of 80 atoms whose images lie 9.9 Å apart. There, at one mean-value k-point, away from Γ, VASP relaxed six defect structures with PBEsol, and then, with r²SCAN, the best at each charge that the defect held. A relaxation stops, often at its first step in the second functional, once it is predicted to gain under 4 meV more in the first or 8 meV in the second, and that gain is counted. One that runs out of steps may have up to 50 meV left. The size correction (after Kumagai and Oba) uses a static permittivity of 6.7 to 10.2 by axis.", "The remaining notes are on the crystal's structure and ground state.", "r²SCAN puts Cu's and Ag's filled d levels too high, so such a compound's gap is typically 0.8 to 1.5 eV too narrow, and can close."], "caution": "Some of these results are doubtful; see the notes after them.", "structure": {"cell": {"a": 2.845, "c": 16.943}, "sites": [["Cu", "3a", 0, 0, 0], ["Al", "3b", 0, 0, 0.5], ["O", "6c", 0, 0, 0.1098]], "relaxed_in": "r²SCAN", "starting_structure": "a calculated one from the Materials Project"}, "values": {"host_band_gap_eV": 3.48, "stable_charges": [0, -1], "further_charges_may_be_stable": true, "transition_levels": [{"charges": "0/-1", "above_valence_band_eV": null, "below_conduction_band_eV": null}], "formation_energy_with_fermi_level_at_valence_band_top_eV": {"0": null, "-1": 1.25}, "formation_energy_with_fermi_level_in_mid_gap_eV": -0.49, "growth_for_these_energies": {"favours_the_defect": "most", "chemical_potentials_from_elements_at_0_K_eV": {"Mg": -4.48, "Al": -6.07}, "in_equilibrium_with": ["elemental Cu", "solid CuO from the Materials Project", "solid MgAl₂O₄ from the Materials Project"]}}, "ground_state": {"method": "r²SCAN", "program": "our DFT code", "energy_above_hull_meV_per_atom": 0, "magnetic_order": "none"}, "notes_on_the_results": {"notes": ["Aligned by the mean electrostatic potential, HSE06's valence-band top lies 0.87 eV below r²SCAN's, and its conduction-band bottom 0.35 eV above r²SCAN's, whose gap is 2.26 eV with the supercell's settings. Unless it is said below, a deep level stays put while those edges move, so its depth changes by that edge's shift.", "The level (0/−1) isn't settled: at a charge of 0, no state was found that holds its hole, but with a calculated band mass of 3.8 free-electron masses that would be bound too tightly for a hydrogen-like model. It isn't known whether the defect can turn positive.", "At a charge of −1, it has 6 O at 2.02 Å, where Al had 6 O at 1.90 Å.", "These further numbers aren't settled. With a calculated band mass of 3.8 free-electron masses, a hydrogen-like model would bind the hole at a charge of 0 by roughly 0.65 eV, though it doesn't hold for so tight an orbit.", "These numbers aren't settled, and are only for information. With the Fermi level at the valence-band top, the formation energy came out at 1.00 eV or less at a charge of 0. A bound isn't a run's energy, but that of the next charge with a weakly bound carrier added.", "O₂ is taken as no richer than at 1000 K and 1 bar, and all else is at 0 K. With the Fermi level less than 2.24 eV below the conduction-band bottom its energy is below zero, so it would form until it had pushed the Fermi level back.", "Only the nearest neighbours are listed, so longer bonds may be left out. HSE06 often makes so wide a gap too narrow, by a few tenths of an eV or, in the widest, by over 2 eV, so levels may lie further from one edge or both than is given, and one just inside the true gap may be missed. The edges' error also passes into the formation energies of charged states, and of those with a shallow or localised carrier."]}, "run_times": {"this_property": ["Our DFT code, r²SCAN single point (4 atoms, 256 k-points): 4 s on 4 vCPUs (Intel Xeon).", "Our DFT code, HSE06 single point with band energies (4 atoms, 256 k-points, bands at 5 k-points): 23 s on 16 vCPUs (AMD EPYC).", "Our DFT code, r²SCAN single point with band energies (4 atoms, 500 k-points, bands at 4 k-points): 5 s on 4 vCPUs (AMD EPYC).", "Our DFT code, r²SCAN DFPT Γ-point phonons, permittivity and Born charges with their ground state (4 atoms, 400 k-points, further k-points of its own for the field's response): 13 s on 4 vCPUs (AMD EPYC).", "pydefect, finite-size charge corrections, 5 runs: 2 s each on 4 vCPUs, summing to 10 s.", "Its runs, timed or not, include those on the perfect crystal, and any on an element, but not those behind its hull of competing phases."]}}